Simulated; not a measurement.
{"formula": "RbAuPSe2S", "space_group": "C2/m", "property": "orbital make-up of the electronic states", "method": {"name": "r²SCAN+rVV10, with Löwdin's projections of the states", "program": "our DFT code", "known_error": "In our tests on 61 crystals, our DFT code and VASP agreed within 0.05 eV on a centre and 1 point on a share nine times in ten, but another choice of orbitals often changes a share by 10 to 60% of itself, and typically moves a centre by 0.1 eV, or by 0.3 for an early metal's d and 0.7 for a metal's p."}, "notes": ["Our DFT code projects the states on free atoms' orbitals, made orthogonal by Löwdin's method, and our own script averages over energy, so counts and shares are approximate.", "A shell's centre is the mean energy of the middle 80% of its filled states, over all its element's atoms, and its marks are the means around their 10% and 90% points. Its count includes its share of the bonds, so a formally empty shell has one too.", "Energies are from the valence-band top, and states are counted down to −12 eV, or −17 for Rb 4p, P 3p, Se 4p and S 3p. A shell may have gaps between its marks, so its centre is a mean and needn't be a level. Weight in a distant band can pull a mark far out, and the centre too.", "The shares of the highest filled and the lowest empty state are means over any states that are degenerate with them. Those within 0.3 eV can differ, since a flatter band nearby can outweigh that state.", "These states are calculated without spin–orbit coupling, which would split Au 5d, Rb 4p and Se 4p.", "The remaining notes are on the crystal's structure and ground state.", "The gap in r²SCAN+rVV10 is typically 20 to 30% too narrow, by our tests."], "caution": "Some of these results are doubtful; see the notes after them.", "values": {"filled_shells": {"Rb 4p": {"electrons_per_atom": 6.0, "centre_eV": -10.47, "lower_mark_eV": -10.6, "upper_mark_eV": -10.3}, "Au 5d": {"electrons_per_atom": 9.6, "centre_eV": -3.16, "lower_mark_eV": -4.7, "upper_mark_eV": -1.9}, "P 3p": {"electrons_per_atom": 3.0, "centre_eV": null, "lower_mark_eV": null, "upper_mark_eV": -2.9}, "Se 4p": {"electrons_per_atom": 4.5, "centre_eV": -2.74, "lower_mark_eV": -6.2, "upper_mark_eV": -0.7}, "S 3p": {"electrons_per_atom": 4.7, "centre_eV": -2.41, "lower_mark_eV": -6.1, "upper_mark_eV": -0.8}}, "shares_within_0.3_eV_of_the_valence_band_top_percent": {"Se 4p": 79, "Au 5d": 9, "S 3p": 9, "P 3p": 1, "the rest": 3}, "shares_within_0.3_eV_of_the_conduction_band_bottom_percent": {"Se 4p": 32, "P 3p": 13, "S 3p": 4, "Au 5d": 3, "the rest": 49}, "shares_of_the_highest_filled_state_percent": {"Se 4p": 80, "S 3p": 9, "Au 5d": 9, "the rest": 2}, "shares_of_the_lowest_empty_state_percent": {"Se 4p": 31, "P 3p": 12, "Au 5d": 3, "S 3p": 2, "the rest": 51}}, "structure": {"cell": {"a": 12.181, "b": 7.193, "c": 8.1, "beta": 114.34}, "sites": [["Rb", "4i", 0.2019, 0, 0.7566], ["Au", "4g", 0, 0.2364, 0], ["P", "4i", 0.476, 0, 0.3495], ["Se", "8j", 0.0737, 0.2451, 0.3261], ["S", "4i", 0.2988, 0, 0.2124]], "relaxed_in": "r²SCAN+rVV10", "starting_structure": "a calculated one from the Open Quantum Materials Database"}, "ground_state": {"method": "r²SCAN+rVV10", "program": "our DFT code", "energy_above_hull_meV_per_atom": 1, "magnetic_order": "none"}, "notes_on_the_results": {"notes": ["Part of P 3p lies far down, among the s bands, which pull its lower mark down to −13.4 eV, and can pull its centre too, which comes out at −6.79 eV, so neither is given as a value.", "The highest energy at which Rb 4p holds most of the states is −10.34 eV, with no empty range between that and the next filled states.", "The rest of the states lies in shells that aren't named, such as most elements' outer s, or in no orbital, as between the atoms. At the conduction-band bottom it is so large that the named shells are a poor description. Most metals' empty p shells aren't projected on, so their neighbours' counts and shares take in part of that weight."]}, "run_times": {"this_property": ["Our DFT code, r²SCAN+rVV10 single point with density of states (12 atoms, 4×4×4 k-mesh, 648-point k-mesh for the density of states): 63 s on 16 vCPUs (Intel Xeon)."]}}